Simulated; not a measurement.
{"formula": "CoSi", "space_group": "P2_13", "property": "relaxed structure and ground state", "method": {"name": "optB88-vdW", "program": "VASP 6.6.1", "in_general": "The crystal is relaxed with density functional theory in VASP, a plane-wave PAW code, using optB88-vdW, a nonlocal van der Waals functional, with spin. DFT starts from a learned potential's guess (PET-MAD or PET-OMat) where that lies near the starting structure, and from the starting structure too where the guess goes far. A few collinear magnetic orders are tried wherever a moment survives, and the relaxation keeps the starting symmetry unless such an order lowers it. All this is at 0 K, for perfectly ordered crystals, without zero-point energy, spin–orbit coupling or a Hubbard U. VASP gives the energies, forces and stresses, and our own optimiser moves the atoms and the cell, with the stress corrected for the finite cutoff."}, "values": {"volume_Å3_per_atom": 10.95, "density_g_per_cm3": 6.6, "formation_energy_eV_per_atom": -0.481, "band_gap_eV": 0.0, "magnetic_order": "none"}, "structure": {"cell": {"a": 4.441}, "sites": [["Co", "4a", 0.106, 0.106, 0.106], ["Si", "4a", 0.4077, 0.4077, 0.4077]], "relaxed_in": "optB88-vdW", "starting_structure": "a measured one from the Crystallography Open Database", "before_relaxation": {"space_group": "P2_13", "cell": {"a": 4.438}, "sites": [["Co", "4a", 0.11, 0.11, 0.11], ["Si", "4a", 0.407, 0.407, 0.407]]}}, "measured": ["Measured at an unlisted temperature: a = 4.438 Å (Boren, Arkiv foer Kemi, Mineralogi och Geologi, A 11, 1, 1933; COD 1010036). Cells that old were often given in kX units, and so may be 0.2% too short. The relaxed volume is 0.2% larger. In the measured cell, the relaxed fractional coordinates put every atom within 0.04 Å of its measured place."], "notes_on_the_results": {"notes": ["Relaxed CoSi: space group P2_13, 8 atoms in the primitive cell, 10.95 Å³ per atom, 6.60 g/cm³", "Neighbours: Co has 7 Si (1 at 2.32, 3 at 2.33 and 3 at 2.45 Å) and 6 Co at 2.73 Å. Si has 7 Co (1 at 2.32, 3 at 2.33 and 3 at 2.45 Å) and 6 Si at 2.75 Å.", "Formation energy: −0.481 eV per atom, from ferromagnetic hcp Co (space group P6_3/mmc) and Si (space group Fd-3m).", "Magnetism: no moments. No lower state came from starting with parallel or opposed spins.", "Band gap (optB88-vdW): none, as the valence and conduction bands overlap, by at least 0.22 eV. The density of states at the Fermi level, averaged over about 0.1 eV, is 0.18 per eV per atom."]}, "run_times": {"this_calculation": ["The learned potential PET-OMat, first guess at the structure, which DFT may not use (8 atoms): 12 s on 4 vCPUs (AMD EPYC).", "VASP, optB88-vdW single point, 7 runs (8 atoms): from 17 s (250 k-points, light settings) to 71 s (250 k-points, spin-polarised, light settings) on 16 vCPUs, summing to 4.4 min.", "VASP, optB88-vdW single point, 4 runs (16 atoms, spin-polarised, light settings): from 2.3 min (5×5×5 k-mesh) to 2.9 min (128 k-points) on 32 vCPUs (AMD EPYC), summing to 10 min.", "The learned potential PET-OMat, finite-difference Hessian to precondition DFT's relaxation (8 atoms): 9 s on 4 vCPUs (AMD EPYC).", "VASP, optB88-vdW relaxation (8 atoms, 250 k-points, 3 steps): 64 s on 16 vCPUs (AMD EPYC).", "VASP, optB88-vdW single point with band energies (8 atoms, 500 k-points, bands at 362 k-points): 2.1 min on 16 vCPUs (Intel Xeon).", "Together these used 7.6 vCPU-hours."]}}